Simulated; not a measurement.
{"material": "amorphous Zr₆₃Ti₂₇Al₁₀", "nominal_atomic_percent": {"Al": 10.0, "Ti": 27.0, "Zr": 63.0}, "how_its_cells_were_made": "The learned potential PET-MAD-S 1.6 cooled 6 melts of about 100 atoms (starting temperature 2200 to 2400 K) at 25 to 74 K/ps, with its pressure corrected to DFT's, to 45% of their starting temperature, and then to 300 K in a few ps. VASP, in r²SCAN at one k-point, without spin, then relaxed each glass's atoms and volume at 0 K. So fast a quench leaves more disorder than a real glass has, and the composition may really crystallise or unmix.", "cells": 6, "density": {"method": "The volume that VASP's r²SCAN gave after the learned potential's quench.", "known_error": "Against 31 measured amorphous metals it was 3% high on average, and its root-mean-square error in a change was 9%.", "g_per_cm3": 5.79}, "resistivity": {"method": "Calculated by the Kubo–Greenwood formula, in r²SCAN without spin, by our plane-wave PAW DFT code, at 500 eV on a shifted 3×3×3 mesh. The formula's delta function is broadened to a half-width of 0.1 eV at 1/e of its height. The cells' conductivities are averaged over the axes and then over the cells. The structure is VASP's relaxed one, with no thermal motion, so the temperature enters only by the Fermi function. Spin–orbit coupling, localisation beyond the cell, and a real sample's impurities, voids and surfaces are left out.", "known_error": "It narrowly missed our bar on 93 measured amorphous metals with under 40% of Mn, Fe and Co. It was about 10% low on average, and the root-mean-square error of the logarithm was 26% (32% among films), against 53% for one constant. By a split made afterwards, the 71 that are based on transition metals give 21% against 28%, with 83% of clearly different pairs in the right order, where our bar is 85%. All ten that measure over 300 µΩ cm came out at 0.4 to 0.7 of that. Only one of the 93 held nitrogen, and none was a boride or phosphide of an early transition metal.", "numerical_tests": "In tests on other cells, a 4×4×4 mesh moved seven resistivities by −2 to +7%. In PBEsol, 200 atoms moved three glasses' by about 1%, and raised a better conductor's by 19%. Our own sum on VASP's matrix elements agreed within 3% in three cells, in r²SCAN and PBEsol.", "cautions": ["Some of these results are doubtful; see the notes after them."], "at_300_k_microohm_cm": 165.0, "its_standard_error_over_the_cells": 4.0, "by_cell_microohm_cm": {"1": 166.0, "2": 181.0, "3": 169.0, "4": 156.0, "5": 158.0, "6": 161.0}, "at_other_broadenings_microohm_cm": {"0.05 eV": 167.0, "0.2 eV": 160.0, "0.4 eV": 153.0}, "notes_on_the_results": {"cautions": ["In cell 3, the program found no broadening at which the conductivity is level at 300 K.", "Among the checked alloys that were calculated at 100 to 200 µΩ cm, one constant did as well as this method (22%), so a small difference from another such alloy may not be real."]}}, "thermal_conductivity": {"method": "The electrons' part is from the same Kubo–Greenwood sums, in r²SCAN without spin, by our plane-wave PAW DFT code. The vibrations' part is by the harmonic theory of Allen and Feldman, in r²SCAN without spin, by our plane-wave PAW DFT code. That relaxed the atoms of cells 1 and 2 again, and found the force constants by perturbation theory, at 500 eV and Γ with the levels smeared by 0.2 eV. They were interpolated to 4×4×4 wavevectors, and the theory's delta function was given a standard deviation of 0.49 to 0.5 meV. The structure is frozen at every temperature. Anharmonicity and the long free paths of sound waves are left out.", "known_error": "It failed our check on 17 totals from laboratories, with a root-mean-square error of the logarithm of 44%, against 42% for a guess from one resistivity for all. Without one paper's three Fe–Sn films, whose values are indirect, those are 27 and 39%. By a split made afterwards, the seven non-magnetic ones, all bulk glasses of Zr or Pd, give 9 and 15%, but are too few to judge by. The electrons' part has the resistivity's error. In five non-magnetic glasses the vibrations' part was 0.4 to 0.8 of what the measured total leaves after the Wiedemann–Franz law. Only room temperature was compared.", "total_at_300_k_w_per_m_k": 5.1, "electrons_part_at_300_k_w_per_m_k": 4.49, "their_lorenz_number_v2_per_k2": 2.47e-08, "vibrations_part_at_300_k_w_per_m_k": 0.6, "total_by_temperature_w_per_m_k": {"100 K": 1.97, "150 K": 2.78, "200 K": 3.56, "250 K": 4.33, "300 K": 5.1, "400 K": 6.64, "500 K": 8.21, "600 K": 9.79}}, "thermopower": {"method": "The same Kubo–Greenwood sums, in r²SCAN without spin, by our plane-wave PAW DFT code.", "known_error": "It isn't converged in the mesh or the broadening, and halving or doubling that flipped its sign in about a third of 270 alloys. In three papers' nine glasses, eight of them based on Ca or Ga, its sign was right, and its root-mean-square error was 4 µV/K, against 6 for guessing zero. It didn't follow their changes with composition.", "at_300_k_microvolt_per_k": 2.1, "its_standard_error_over_the_cells": 0.8, "at_other_broadenings_microvolt_per_k": {"0.05 eV": 4.8, "0.2 eV": 1.8}}, "density_of_states": {"method": "Our sums over the same levels, in r²SCAN without spin, by our plane-wave PAW DFT code, each broadened by exp(−x²/s²) with s = 0.15 eV, and counting both spins.", "known_error": "It wasn't checked against measurements. A measured Sommerfeld coefficient is larger than the bare one, by the electrons' coupling to vibrations and spins.", "at_the_fermi_level_per_ev_and_atom": 1.1, "bare_sommerfeld_coefficient_mj_per_k2_and_mole_of_atoms": 2.6, "by_depth_below_the_fermi_level_per_ev_and_atom": {"0.5 eV": 1.35, "1 eV": 1.33, "1.5 eV": 1.12, "2 eV": 0.96, "2.5 eV": 0.89, "3 eV": 0.49, "3.5 eV": 0.32, "4 eV": 0.2, "4.5 eV": 0.14, "5 eV": 0.04, "5.5 eV": 0.09, "6 eV": 0.15, "6.5 eV": 0.07, "7 eV": 0.04, "7.5 eV": 0.01, "8 eV": 0.0}}, "thermodynamics": {"method": "Our harmonic sums over the modes of cells 1 and 2, in r²SCAN without spin, by our plane-wave PAW DFT code, at constant volume and with no part for electrons or spins.", "known_error": "They weren't checked against measurements. They leave out anharmonicity, expansion, the glass transition and the configurational entropy.", "heat_capacity_j_per_g_k": {"100 K": 0.227, "150 K": 0.279, "200 K": 0.303, "250 K": 0.316, "300 K": 0.323, "400 K": 0.331, "500 K": 0.334, "600 K": 0.337}, "vibrational_entropy_at_300_k_j_per_k_and_mole_of_atoms": 35.9, "zero_point_energy_mev_per_atom": 29.0}, "notes_on_the_results": {"remarks": ["1 of the 6 melts showed Bragg peaks at first, and ended amorphous only when cooled again, faster."]}, "run_times": ["r²SCAN ground state and Kubo–Greenwood sums in our DFT code, 6 runs (100 atoms): 328 to 383 s each on 16 vCPUs (AMD EPYC).", "r²SCAN relaxation, perturbation theory and Allen–Feldman sums in our DFT code, 2 runs (100 atoms): 3,159 to 3,291 s each on 16 vCPUs (AMD EPYC)."]}